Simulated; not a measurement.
{"material": "amorphous Si₆₅Sr₂₀B₁₅ oxynitride with 47% N", "nominal_atomic_percent": {"B": 6.26, "N": 27.39, "O": 30.89, "Si": 27.12, "Sr": 8.34}, "how_its_cells_were_made": "The learned potential PET-MAD-S 1.6 cooled 6 melts of about 100 atoms (starting temperature 3600 to 4300 K) at 100 to 120 K/ps, with its pressure corrected to DFT's, to 45% of their starting temperature, and then to 300 K in a few ps. VASP, in r²SCAN+rVV10 without spin, then relaxed each glass's atoms and volume at 0 K. Springs kept the hot anions from pairing. So fast a quench leaves more disorder than a real glass has, and the composition may really crystallise or unmix.", "caution": "Some of these results are doubtful; see the notes after them.", "cell": "Number 6 of 6. One cell's values scatter about the glass's.", "atoms_in_the_cell": {"B": 7, "N": 27, "O": 30, "Si": 26, "Sr": 8}, "structure": {"method": "A learned potential's quench, last relaxed in r²SCAN+rVV10 by our DFT code.", "cubic_cell_side_angstrom": 10.78, "positions_angstrom": {"B": [[8.74, 1.38, 7.36], [3.02, 6.26, 5.85], [4.43, 5.95, 1.78], [9.08, 0.32, 10.49], [2.31, 8.22, 0.25], [0.82, 1.62, 1.62], [5.86, 6.99, 3.67]], "N": [[5.11, 5.05, 0.69], [6.45, 10.1, 6.42], [4.61, 1.29, 7.49], [6.2, 0.92, 9.78], [5.58, 3.13, 2.99], [8.78, 0.02, 7.69], [7.51, 2.02, 6.98], [3.56, 1.38, 3.86], [4.12, 2.88, 9.9], [0.22, 9.31, 7.86], [10.54, 6.79, 6.58], [6.12, 5.64, 4.22], [3.18, 5.53, 2.15], [6.52, 4.68, 6.86], [0.35, 5.21, 3.27], [6.96, 9.09, 9.18], [1.07, 6.94, 9.07], [5.19, 7.19, 2.42], [9.47, 7.8, 10.03], [7.05, 3.91, 9.77], [1.59, 9.24, 10.34], [10.13, 1.87, 7.6], [10.16, 10.49, 9.93], [0.17, 2.93, 5.21], [1.59, 1.17, 0.64], [0.12, 2.4, 2.44], [3.7, 7.99, 0.23]], "O": [[0.61, 4.38, 7.71], [2.26, 3.71, 3.76], [2.65, 9.85, 4.8], [5.28, 10.11, 3.96], [1.39, 0.74, 8.7], [2.45, 6.38, 4.63], [7.34, 6.38, 8.93], [1.41, 7.23, 0.84], [8.83, 1.72, 10.19], [9.29, 7.78, 3.25], [3.51, 9.59, 2.35], [6.41, 7.92, 4.57], [3.64, 0.21, 9.86], [5.95, 1.6, 5.1], [7.77, 3.67, 4.56], [9.07, 4.17, 6.74], [5.8, 9.55, 0.93], [8.08, 10.56, 0.52], [8.43, 8.24, 7.41], [7.85, 10.03, 4.03], [4.39, 6.35, 6.07], [4.93, 5.4, 8.83], [10.23, 10.26, 3.02], [9.91, 9.14, 5.37], [7.49, 4.8, 2.01], [6.99, 2.57, 0.98], [2.37, 6.14, 7.02], [2.69, 5.14, 10.13], [0.2, 4.98, 0.09], [4.47, 3.74, 5.36]], "Si": [[9.31, 9.27, 3.84], [0.1, 8.68, 9.54], [2.08, 5.32, 3.35], [0.82, 6.07, 7.62], [4.18, 4.52, 10.04], [4.8, 2.44, 4.29], [7.25, 2.21, 10.17], [0.58, 3.51, 3.69], [3.72, 10.5, 3.77], [10.12, 8.36, 6.78], [6.51, 5.04, 8.56], [4.58, 8.59, 1.49], [10.5, 0.18, 8.3], [5.33, 5.09, 5.66], [6.66, 10.18, 10.5], [7.66, 3.54, 6.25], [8.13, 7.76, 9.12], [1.34, 6.01, 10.47], [10.5, 3.33, 6.72], [6.01, 1.07, 6.63], [7.55, 9.7, 7.65], [6.48, 9.53, 4.79], [6.67, 4.27, 3.4], [4.58, 1.42, 9.18], [2.03, 0.13, 10.14], [6.57, 4.17, 0.73]], "Sr": [[9.51, 6.34, 1.34], [9.23, 5.9, 4.78], [8.51, 1.35, 2.79], [2.25, 1.17, 6.11], [3.72, 7.74, 8.56], [3.45, 2.86, 1.68], [0.35, 2.9, 9.85], [1.35, 8.51, 3.28]]}}, "density": {"method": "The volume that VASP's r²SCAN+rVV10 gave after the learned potential's quench.", "known_error": "It was 4% from the measured density (root mean square) in 45 oxide glasses and dense films.", "g_per_cm3": 3.14}, "thermal_conductivity": {"method": "Calculated by the harmonic theory of Allen and Feldman, in r²SCAN+rVV10 without spin, by our plane-wave PAW DFT code. That relaxed the cell's atoms again at its volume, to 0.003 eV/Å, and found its force constants by perturbation theory, at 500 eV and Γ. They were interpolated to 4×4×4 wavevectors, with the long-ranged forces of the Born charges. A mode's diffusivity sums its couplings to the others by the heat flux, and we gave that sum's delta function a Gaussian's standard deviation of 1.6 meV, which is four spacings of the lower half of the modes. The modes have Bose–Einstein statistics, and the structure is frozen at every temperature. Anharmonicity, the long free paths of sound waves, any electrons' heat and a film's interfaces are left out.", "known_error": "It usually reads low, and it failed its check on films. For about 55 bulk oxide glasses at room temperature, it gave a median 0.8 of the measured value, and 0.65 to 1.1 for eight in ten. About a quarter of those were measured as diffusivities, which we multiplied by our own heat capacities. For 19 oxide and nitride films the median was 0.8 too, but that range was 0.5 to 1.6, and it predicted the changes between one laboratory's films no better than assuming none. In–Zn and In–Ga–Zn oxides read 0.45 to 0.75, and no oxide of Hf or Zr could be checked. Other temperatures are nearly unchecked, and the cold values can be much lower still, as Si₃N₄'s was at 100 K.", "at_300_k_w_per_m_k": 0.842, "along_x_y_and_z_at_300_k_w_per_m_k": [0.767, 0.968, 0.793], "by_temperature_w_per_m_k": {"100 K": 0.381, "150 K": 0.552, "200 K": 0.678, "250 K": 0.772, "300 K": 0.842, "400 K": 0.937, "500 K": 0.995, "600 K": 1.03}}, "dielectric_response": {"method": "Perturbation theory in r²SCAN+rVV10 by our DFT code, on a shifted 2×2×2 mesh, with the ions' part from the harmonic modes at Γ. One soft mode can dominate that part in a cell.", "known_error": "These weren't themselves checked against measurements. In 356 oxide cells both constants were a median 2% above those of a method in VASP, whose static constant erred by about 25% against measured oxides. That one was 1.6 to 1.8 times too high for five of nine films with much La or Zr, and only 0.4 to 0.6 of the four highest measured constants, those of Nb₂O₅, SrTa₂O₆, LaLuO₃ and a bismuth borate.", "electronic_dielectric_constant": 3.19, "static_dielectric_constant": 9.4, "mean_born_charges_e": {"B": 2.01, "N": -2.22, "O": -1.91, "Si": 3.2, "Sr": 2.5}}, "notes_on_the_results": {"caution": ["In this cell, as last relaxed in r²SCAN+rVV10 by our DFT code, boron has only two neighbours within 2 Å at 1 of 7 sites. The learned potential's fast quench often leaves such atoms, which a real glass needn't have. In r²SCAN+rVV10, cells with them typically have a harmonic mode at 1,800 to 2,100 cm⁻¹, which cells without them lack."]}, "run_times": ["r²SCAN+rVV10 relaxation, perturbation theory with a field and Allen–Feldman sums in our DFT code (98 atoms): 408 s on 16 vCPUs (AMD EPYC)."]}